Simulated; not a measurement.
{"formula": "YbPt2", "space_group": "Fd-3m", "property": "orbital make-up of the electronic states", "method": {"name": "r²SCAN, with Löwdin's projections of the states", "program": "our DFT code", "known_error": "In our tests on 61 crystals, our DFT code and VASP agreed within 0.05 eV on a centre and 1 point on a share nine times in ten, but another choice of orbitals often changes a share by 10 to 60% of itself, and typically moves a centre by 0.1 eV, or by 0.3 for an early metal's d and 0.7 for a metal's p."}, "notes": ["Our DFT code projects the states on free atoms' orbitals, made orthogonal by Löwdin's method, and our own script averages over energy, so counts and shares are approximate.", "A shell's centre is the mean energy of the middle 80% of its filled states, over all its element's atoms, and its marks are the means around their 10% and 90% points. Its count includes its share of the bonds, so a formally empty shell has one too.", "Energies are from the Fermi level, and states are counted down to −12 eV, or −17 for Yb 5d. A shell may have gaps between its marks, so its centre is a mean and needn't be a level. Weight in a distant band can pull a mark far out, and the centre too.", "Densities of states are of both spins, and are converged to about 5%, except beside narrow peaks and in dips. Those at the Fermi level are averaged over about 0.1 eV, so beside a steep edge they take in its tail.", "The rest of the states lies in shells that aren't named, such as most elements' outer s, or in no orbital, as between the atoms. Most metals' empty p shells aren't projected on, so their neighbours' counts and shares take in part of that weight.", "The d shell of Yb is wide enough to take in part of the neighbours' states, so its weight in the filled states and at the Fermi level can be too high.", "These states are calculated without spin–orbit coupling, which would split Pt 5d and Yb 4f.", "The remaining notes are on the crystal's structure and ground state.", "r²SCAN binds trivalent Yb too weakly, by about 0.6 eV for each Yb atom beyond its usual error, and divalent YbCl₂ by 0.4, in our tests against measurement. It also puts Yb's filled 4f levels too high, which narrows the gap of a compound of divalent Yb or closes it."], "caution": "The crystal's structure or ground state is in some doubt; see the notes after the results.", "structure": {"origin_choice": 2, "cell": {"a": 7.617}, "sites": [["Yb", "8a", 0.125, 0.125, 0.125], ["Pt", "16d", 0.5, 0.5, 0.5]], "relaxed_in": "r²SCAN", "starting_structure": "a measured one from the Crystallography Open Database"}, "values": {"filled_shells": {"Yb 5d": {"electrons_per_atom": 1.9, "centre_eV": -3.61, "lower_mark_eV": -6.4, "upper_mark_eV": -0.6}, "Yb 4f": {"electrons_per_atom": 13.7, "centre_eV": -0.29, "lower_mark_eV": -0.4, "upper_mark_eV": -0.2}, "Pt 5d": {"electrons_per_atom": 8.9, "centre_eV": -3.53, "lower_mark_eV": -5.7, "upper_mark_eV": -1.4}}, "states_at_the_fermi_level_per_eV_per_atom": 1.18, "mean_states_per_eV_per_atom_in_ranges_from_the_fermi_level": {"−1.5 to 0 eV": 3.57, "−0.3 to 0 eV": 9.19, "0 to 0.3 eV": 0.79, "0 to 1.5 eV": 0.47}, "shares_at_the_fermi_level_percent": {"Yb 4f": 39, "Pt 5d": 37, "Yb 5d": 12, "the rest": 12}, "states_at_the_fermi_level_per_eV_per_atom_of_its_element": {"Yb 5d": 0.44, "Yb 4f": 1.37, "Pt 5d": 0.65}}, "ground_state": {"method": "r²SCAN", "program": "our DFT code", "energy_above_hull_meV_per_atom": 0, "magnetic_order": "none"}, "notes_on_the_results": {"notes": ["Within 1.5 eV of the Fermi level the density of states, per eV and atom and averaged over about 0.1 eV, is highest (19.28) at −0.30 eV. It stays above half of that from −0.38 to −0.18 eV. Within 1.5 eV of the Fermi level it is lowest (0.26) at the upper end of that range.", "The remaining notes are on the crystal's structure and ground state.", "Learned potentials relaxed some other structures of this formula and put them higher, and DFT didn't calculate them, so one may still be lower.", "Spin–orbit coupling takes the ground state's density of states at the Fermi level from 1.18 to 1.97 per eV per atom. So large a change may come from a sharp peak, and is then unreliable."]}, "run_times": {"this_property": ["Our DFT code, r²SCAN single point with density of states (6 atoms, 8×8×8 k-mesh, 15×15×15 k-mesh for the density of states): 25 s on 4 vCPUs (AMD EPYC)."]}}